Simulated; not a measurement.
{"title": "an adsorbed IrF₂ taking F from the terrace, and leaving as IrF₃, on Ir(111) with 1 F on the cell's terrace", "sort": "a metal adatom's uptake of a ligand, and its desorption", "process": "chemical etching, by neutral molecules or atoms in a vacuum, with no ions, light or solvent", "equation": "*IrF₂ + *F → IrF₃(g)", "notation": "A star marks an atom or group that is bound to the metal, and (g) one molecule in the gas. The adatom is written with every ligand that touches it, whether or not that also touches the terrace.", "surface": "Ir(111), with one Ir adatom as *IrF₂, and 1 further F on the terrace in each cell (1.0 per nm²). A learned potential relaxed 240 arrangements, and DFT 3 of the lowest that have just those ligands on the adatom, a further F near it and a whole terrace. The lowest that kept those ligands and the terrace in DFT is used, and another form may be lower.", "series": [{"series": "A metal's adatom takes a ligand from the terrace and desorbs (the element that it takes: F; the atoms of that element that it already has: 2; its other ligands, which are O atoms: 0; the atoms of that element on the cell's terrace: 1)", "what_changes": "the metal and its face", "here": "Ir on Ir(111)"}, {"series": "A metal's adatom takes a ligand from the terrace and desorbs (the metal and its face: Ir on Ir(111); the atoms of that element that it already has: 2; its other ligands, which are O atoms: 0; the atoms of that element on the cell's terrace: 1)", "what_changes": "the element that it takes", "here": "F"}, {"series": "A metal's adatom takes a ligand from the terrace and desorbs (the metal and its face: Ir on Ir(111); the element that it takes: F; its other ligands, which are O atoms: 0; the atoms of that element on the cell's terrace: 1)", "what_changes": "the atoms of that element that it already has", "here": 2}, {"series": "A metal's adatom takes a ligand from the terrace and desorbs (the metal and its face: Ir on Ir(111); the element that it takes: F; the atoms of that element that it already has: 2; its other ligands, which are O atoms: 0)", "what_changes": "the atoms of that element on the cell's terrace", "here": 1}], "method": {"slab": "The slab was cut from the bulk crystal, with 4 atomic layers. The lowest 2 are held at the bulk's places. For this record DFT relaxed all but the 32 held atoms of the slab's 68 (Ir₆₅F₃), in a periodic cell of 10.84 by 10.84 Å at 120° (1.02 nm²) that is 22.5 Å high.", "dft": "Plane-wave PAW DFT, with a cutoff of 570 eV (around which the plane waves fade out), a 3×3 mesh of k-points shifted from Γ by 0.5 and 0.5 of a step, Gaussian smearing of 0.2 eV and a dipole correction. Each gas is one molecule in a box, at the same cutoff. Structures were converged on r²SCAN+rVV10's own forces, to 0.03 eV/Å unless a doubt says otherwise, by our optimiser, in which a learned potential only chooses the next point. Each energy is then a single point with a search for lower electronic states, magnetic ones included. The values in rev-vdW-DF2 and RPBE are such single points on r²SCAN+rVV10's structures, and not those methods' own minima or saddles. RPBE has no dispersion term, so can put a state that dispersion binds, as it does a large adsorbed molecule, far too high.", "search": "Paths were searched with the potential PET-MAD (PET-MAD-S 1.6, learned from r²SCAN without spin), with D3(BJ) added. From 2 choices of reacting atoms it relaxed 95 poses with the bonds half made, tried to climb from 5 of them to saddles, and drove the bonds from 10 other starts, and found 10 paths, repeats included. The choices were of these sorts: with F pulled along the terrace; with F pulled off the terrace. 4 of the lowest paths were then tried in DFT. Each saddle has a negative curvature in DFT, and was followed down on both sides. A lower path, or another reaction altogether, may exist. Beside those counts, a second search from 22 new starts, with another learned potential, offered DFT two further paths. The path from those searches leaves out a move of over 1 Å on the terrace. So a learned potential tried 271 hops, turns and uptakes, in search of a whole route, with any minima that the terrace's symmetry or an exchange of like atoms relates taken as one. DFT sized 3 routes, by a few steps of relaxation at new minima, and across the proposed modes of new saddles. The record gives the best that DFT then followed, with each saddle converged and followed down on both sides. Not every saddle's vibrations were calculated, and at those without, only a few directions were tested for a second negative curvature.", "zero_point_terms": "They are harmonic, from the vibrations of 8 atoms at and around the reacting bonds, with all the others held.", "warnings": "The optimiser's points go through the program's interface for dynamics, which can warn of a trajectory's energy whenever the search jumps to an unrelated structure. A real change of electronic state at a given structure shows against its single point, and is then listed as a doubt."}, "known_errors": ["This sort of step hasn't been checked against measurements. In a related check of 14 measured bonds of H, O, Cl and I atoms to metals, r²SCAN+rVV10 overbound by a mean 12% (28% in the four with a halogen), where RPBE erred by 5%.", "In 25 such steps whose site and path were searched again, from other seeds and harder, the barrier moved by a mean 0.09 eV (16%). It fell by 0.1 to 0.2 eV in four, and rose by 0.1 to 0.5 eV in six. ", "Energies are electronic ones, extrapolated to no smearing, with no zero-point, thermal or entropy terms and no spin–orbit coupling. They hold for this slab and coverage, and the slab's size wasn't varied for this case.", "The adatom stands for one that a step edge, an ion or earlier etching has supplied, and the cost of making it isn't included. Real metals often etch through a thicker reacted layer, or as dimers and trimers, which weren't calculated.", "In tests on other adsorbates, a slab of six planes bound them more strongly than this one, by a mean 0.11 eV in r²SCAN+rVV10 (5% for CO)."], "doubts": ["The leaving molecule has an open shell, for which semilocal DFT without spin–orbit coupling is less sure. That bears only on the energies to the gas.", "Some of these results are doubtful; see the notes after them."], "reacting_bonds": {"mechanism_searched": "The adatom binds one more F, which may also stay bound to the terrace. The path ends at the adsorbed IrF₃, if that has a minimum, and the desorption is then given only as an energy.", "bonds_to_form": ["Ir65–F68"], "bonds_free_to_break_or_stay": ["Ir63–F68"]}, "outcome": "4 saddles were found on the path. The step's largest rise is from the path's end to the products apart. At the path's end the new ligand is on 1 terrace atom.", "values": [{"quantity": "barrier", "definition": "The energy of saddle 4 less that of intermediate 3. It's the path's largest rise from a minimum to a later saddle. Each method takes its own largest such value, among the sound states that it calculated, so in RPBE it's from the surface before the step to saddle 4.", "eV": {"r²SCAN+rVV10": 0.23, "rev-vdW-DF2": 0.24, "RPBE": 0.28}, "agreement": "The slab's 2 methods with dispersion span 0.01 eV, or 4% of r²SCAN+rVV10's value.", "zero_point_term_to_add_eV": {"r²SCAN+rVV10": -0.01}}, {"quantity": "reverse barrier", "definition": "The energy of saddle 4 less that of the path's end. It's the largest such rise on the way back from the path's end, from a minimum that has the new bond, and before any clearly lower one that lacks it.", "eV": {"r²SCAN+rVV10": 0.66, "rev-vdW-DF2": 0.52, "RPBE": 0.36}, "agreement": "The slab's 2 methods with dispersion span 0.14 eV, or 21% of r²SCAN+rVV10's value.", "zero_point_term_to_add_eV": {"r²SCAN+rVV10": -0.03}}, {"quantity": "largest rise", "definition": "Each method's own largest rise from one state to a later one, between the reactants and the products, among the states that it calculated. In r²SCAN+rVV10 it's from the path's end to the products apart.", "eV": {"r²SCAN+rVV10": 4.32, "rev-vdW-DF2": 4.01, "RPBE": 2.73}, "agreement": "The slab's 2 methods with dispersion span 0.31 eV, or 7% of r²SCAN+rVV10's value.", "zero_point_term_to_add_eV": {"r²SCAN+rVV10": -0.03}}, {"quantity": "reaction energy", "definition": "The energy of the products apart less that of the surface before the step. It's negative where the step releases energy. The surface after was relaxed from an earlier path's end, and may not be in its lowest form.", "eV": {"r²SCAN+rVV10": 3.83, "rev-vdW-DF2": 3.71, "RPBE": 2.65}, "agreement": "The slab's 2 methods with dispersion agree on the sign, and span 0.12 eV, or 3% of r²SCAN+rVV10's value. RPBE, without dispersion, has the same sign as r²SCAN+rVV10.", "zero_point_term_to_add_eV": {"r²SCAN+rVV10": -0.01}}, {"quantity": "reaction energy before anything leaves", "definition": "The energy of the path's end less that of the surface before the step. The path's end may not be the adsorbed product's lowest form.", "eV": {"r²SCAN+rVV10": -0.48, "rev-vdW-DF2": -0.31, "RPBE": -0.08}, "agreement": "The slab's 2 methods with dispersion agree on the sign, and span 0.17 eV, or 35% of r²SCAN+rVV10's value. RPBE, without dispersion, has the same sign as r²SCAN+rVV10.", "zero_point_term_to_add_eV": {"r²SCAN+rVV10": 0.02}}, {"quantity": "desorption energy of what leaves", "definition": "The energy of the products apart less that of the path's end. It includes the surface's relaxation afterwards, and no barrier to it was searched for. The path's end may not be the adsorbed product's lowest form.", "eV": {"r²SCAN+rVV10": 4.32, "rev-vdW-DF2": 4.01, "RPBE": 2.73}, "agreement": "The slab's 2 methods with dispersion agree on the sign, and span 0.31 eV, or 7% of r²SCAN+rVV10's value. RPBE, without dispersion, has the same sign as r²SCAN+rVV10.", "zero_point_term_to_add_eV": {"r²SCAN+rVV10": -0.03}}], "rate_constants": {"about": "log₁₀ of rates in s⁻¹ over one saddle at one site, by harmonic transition-state theory. Each takes its method's energies, and r²SCAN+rVV10's quantum vibrations of the atoms that the zero-point terms cover, with those under 50 cm⁻¹ raised to that. The spread is that of the methods with dispersion. It isn't the whole error, since tunnelling, other paths, anharmonic motion and the other atoms' entropy are left out. None is given where a barrier is too low for the theory, or from a molecule that the method binds by under 3kT. They haven't been checked against measurements, and aren't rates of growth or etching.", "tables": [{"of": "From intermediate 3 over saddle 4. The products lie above this saddle, so the whole step can be far slower.", "rates": [{"celsius": 25, "log10_per_second": {"r²SCAN+rVV10": 8.6, "rev-vdW-DF2": 8.3, "RPBE": 8.0}, "spread_in_decades": 0.3}, {"celsius": 250, "log10_per_second": {"r²SCAN+rVV10": 10.2, "rev-vdW-DF2": 10.1, "RPBE": 9.9}, "spread_in_decades": 0.1}, {"celsius": 600, "log10_per_second": {"r²SCAN+rVV10": 11.1, "rev-vdW-DF2": 11.0, "RPBE": 10.9}, "spread_in_decades": 0.1}]}, {"of": "Backwards from the path's end over saddle 4.", "rates": [{"celsius": 25, "log10_per_second": {"r²SCAN+rVV10": 2.3, "rev-vdW-DF2": 4.8, "RPBE": 7.5}, "spread_in_decades": 2.5}, {"celsius": 250, "log10_per_second": {"r²SCAN+rVV10": 7.1, "rev-vdW-DF2": 8.5, "RPBE": 10.1}, "spread_in_decades": 1.4}, {"celsius": 600, "log10_per_second": {"r²SCAN+rVV10": 9.7, "rev-vdW-DF2": 10.5, "RPBE": 11.5}, "spread_in_decades": 0.8}]}]}, "notes": ["Where two minima follow each other on the path, the saddle between them wasn't located. They can differ in conformation or in bonding.", "A separate search found no form of the adsorbed product that lies more than 0.05 eV below the path's end in r²SCAN+rVV10.", "In rev-vdW-DF2 the atoms' moments differ much from r²SCAN+rVV10's in saddle 2."], "states": {"about": "All of these are r²SCAN+rVV10's, unless a key names another method. An atom's number is its place in the cell, and a bonded neighbour is any atom within about 1.3 times the sum of the covalent radii, which at a saddle can be a mere contact. Energies count from the surface before the step, with any arriving gas far away. An imaginary wavenumber is from DFT's curvature along a direction that the optimiser's model gave, so its size is a lower limit. Atoms' moments are Hirshfeld's. Where a molecule has no bound empty level, its LUMO is a state of its box. A d band's centre is taken from 10 eV below the Fermi level to 5 eV above. The dipole is the whole cell's, and is positive where its positive end is on top.", "in_order": [{"state": "the surface before the step", "is": "a minimum", "energy_eV": 0.0, "lengths_Å": {"Ir65–F68": 3.86, "Ir63–F68": 1.94}, "bonded_neighbours_Å": {"Ir63": "F68 1.94, 9 Ir at 2.68 to 2.75", "Ir65": "F66 1.88, F67 1.89, Ir52 2.40, Ir56 2.40, Ir53 2.77", "F68": "Ir63 1.94"}, "bader_charges_e": {"Ir63": 0.35, "Ir65": 0.89, "F68": -0.58}, "work_function_eV": 6.78, "d_band_centres_from_the_fermi_level_eV": {"Ir63": -2.62, "Ir65": -2.36}, "dipole_e_Å": -0.64}, {"state": "the path's start", "is": "a minimum", "energy_eV": 0.0, "lengths_Å": {"Ir65–F68": 3.86, "Ir63–F68": 1.94}}, {"state": "saddle 1", "is": "a saddle", "energy_eV": 0.04, "lengths_Å": {"Ir65–F68": 4.07, "Ir63–F68": 1.94}, "angles_deg": {"Ir63–F68–Ir65": 88}, "imaginary_wavenumber_per_cm": 45, "bonded_neighbours_Å": {"Ir63": "F68 1.94, 9 Ir at 2.67 to 2.75", "Ir65": "F66 1.90, F67 1.90, Ir52 2.39, Ir56 2.49, Ir53 2.50", "F68": "Ir63 1.94"}, "bader_charges_e": {"Ir63": 0.35, "Ir65": 0.88, "F68": -0.58}, "moments_muB": {"cell": 0.9, "Ir63": 0.0, "Ir65": 0.51, "F68": 0.0}, "work_function_eV": 6.86, "dipole_e_Å": -0.68}, {"state": "intermediate 1", "is": "a minimum", "energy_eV": 0.02, "lengths_Å": {"Ir65–F68": 4.11, "Ir63–F68": 1.94}}, {"state": "intermediate 2", "is": "a minimum", "energy_eV": 0.03, "lengths_Å": {"Ir65–F68": 4.08, "Ir63–F68": 1.94}, "other_bonds_since_the_reactants": "Ir49–Ir65 formed, and Ir56–Ir65 parted"}, {"state": "saddle 2", "is": "a saddle", "energy_eV": 0.12, "lengths_Å": {"Ir65–F68": 3.98, "Ir63–F68": 1.94}, "angles_deg": {"Ir63–F68–Ir65": 90}, "imaginary_wavenumber_per_cm": 81, "bonded_neighbours_Å": {"Ir63": "F68 1.94, 9 Ir at 2.69 to 2.75", "Ir65": "F67 1.89, F66 1.89, Ir52 2.38, Ir53 2.54, Ir49 2.54", "F68": "Ir63 1.94"}, "bader_charges_e": {"Ir63": 0.34, "Ir65": 0.92, "F68": -0.58}, "moments_muB": {"cell": 1.22, "Ir63": 0.0, "Ir65": 0.76, "F68": 0.0}, "work_function_eV": 6.8, "dipole_e_Å": -0.65, "other_bonds_since_the_reactants": "Ir49–Ir65 formed, and Ir56–Ir65 parted"}, {"state": "intermediate 3", "is": "a minimum", "energy_eV": -0.04, "lengths_Å": {"Ir65–F68": 3.26, "Ir63–F68": 1.94}, "bonded_neighbours_Å": {"Ir63": "F68 1.94, 9 Ir at 2.68 to 2.76", "Ir65": "F66 1.89, F67 1.89, Ir49 2.40, Ir52 2.41, Ir64 2.63", "F68": "Ir63 1.94"}, "bader_charges_e": {"Ir63": 0.34, "Ir65": 0.9, "F68": -0.58}, "work_function_eV": 6.79, "dipole_e_Å": -0.65, "other_bonds_since_the_reactants": "Ir49–Ir65 and Ir64–Ir65 formed, and Ir53–Ir65 and Ir56–Ir65 parted"}, {"state": "saddle 3", "is": "a saddle", "energy_eV": 0.13, "lengths_Å": {"Ir65–F68": 3.31, "Ir63–F68": 1.94}, "angles_deg": {"Ir63–F68–Ir65": 84}, "imaginary_wavenumber_per_cm": 30, "bonded_neighbours_Å": {"Ir63": "F68 1.94, 9 Ir at 2.67 to 2.77", "Ir65": "F67 1.88, F66 1.91, Ir52 2.41, Ir64 2.44, Ir49 2.52", "F68": "Ir63 1.94"}, "bader_charges_e": {"Ir63": 0.35, "Ir65": 0.88, "F68": -0.57}, "work_function_eV": 6.81, "dipole_e_Å": -0.66, "other_bonds_since_the_reactants": "Ir49–Ir65 and Ir64–Ir65 formed, and Ir53–Ir65 and Ir56–Ir65 parted"}, {"state": "intermediate 4", "is": "a minimum", "energy_eV": -0.04, "lengths_Å": {"Ir65–F68": 3.26, "Ir63–F68": 1.94}, "other_bonds_since_the_reactants": "Ir49–Ir65 and Ir64–Ir65 formed, and Ir53–Ir65 and Ir56–Ir65 parted"}, {"state": "intermediate 5", "is": "a minimum", "energy_eV": 0.12, "lengths_Å": {"Ir65–F68": 3.3, "Ir63–F68": 1.94}, "other_bonds_since_the_reactants": "Ir49–Ir65 and Ir64–Ir65 formed, and Ir53–Ir65 and Ir56–Ir65 parted"}, {"state": "saddle 4", "is": "a saddle", "energy_eV": 0.18, "lengths_Å": {"Ir65–F68": 2.78, "Ir63–F68": 1.96}, "angles_deg": {"Ir63–F68–Ir65": 94}, "imaginary_wavenumber_per_cm": 116, "bonded_neighbours_Å": {"Ir63": "F68 1.96, 9 Ir at 2.67 to 2.76", "Ir65": "F67 1.87, F66 1.91, Ir64 2.45, Ir52 2.45, Ir49 2.65", "F68": "Ir63 1.96"}, "bader_charges_e": {"Ir63": 0.32, "Ir65": 0.94, "F68": -0.59}, "work_function_eV": 6.66, "dipole_e_Å": -0.57, "other_bonds_since_the_reactants": "Ir49–Ir65 and Ir64–Ir65 formed, and Ir53–Ir65 and Ir56–Ir65 parted"}, {"state": "the path's end", "is": "a minimum", "energy_eV": -0.48, "lengths_Å": {"Ir65–F68": 2.01, "Ir63–F68": 2.15}, "bonded_neighbours_Å": {"Ir63": "F68 2.15, 9 Ir at 2.65 to 2.76", "Ir65": "F67 1.88, F66 2.00, F68 2.01, Ir64 2.46, Ir52 2.46", "F68": "Ir65 2.01, Ir63 2.15"}, "bader_charges_e": {"Ir63": 0.19, "Ir65": 1.08, "F68": -0.6}, "moments_muB": {"cell": 0.44, "Ir63": 0.01, "Ir65": 0.24, "F68": 0.0}, "work_function_eV": 6.37, "dipole_e_Å": -0.41, "other_bonds_since_the_reactants": "Ir49–F66 and Ir64–Ir65 formed, and Ir53–Ir65 and Ir56–Ir65 parted"}, {"state": "the surface after the step", "is": "a minimum", "bonded_neighbours_Å": {"Ir63": "9 Ir at 2.68 to 2.71"}, "bader_charges_e": {"Ir63": -0.07}, "work_function_eV": 5.63, "dipole_e_Å": 0.01}, {"state": "the leaving gas", "is": "a molecule of IrF₃", "lengths_Å": {"Ir65–F68": 1.84}, "bonded_neighbours_Å": {"Ir65": "F66 1.84, F68 1.84, F67 1.84", "F68": "Ir65 1.84"}, "bader_charges_e": {"Ir65": 1.56, "F68": -0.54}, "moments_muB": {"molecule": 2.0, "Ir65": 1.44, "F66": 0.23, "F68": 0.23}, "homo_lumo_gap_eV": {"r²SCAN+rVV10": 1.64}}]}, "structures": {"about": "Positions in Å of the reacting groups and the atoms that hold them, with the vacuum along +z. The minima and saddles are r²SCAN+rVV10's. The slab is periodic in its plane, so two bonded atoms may be printed a cell apart.", "the path's start": "Ir49 -0.02 6.28 12.56; Ir52 1.27 3.90 12.61; Ir53 2.71 6.26 12.63; Ir56 4.17 3.88 12.62; Ir63 -0.02 1.54 12.63; Ir64 -1.37 3.93 12.56; Ir65 2.71 4.22 14.50; F66 2.82 3.12 16.02; F67 2.62 5.62 15.78; F68 -0.05 1.52 14.57", "saddle 1": "Ir49 -0.03 6.28 12.57; Ir52 1.28 3.89 12.63; Ir53 2.70 6.34 12.64; Ir56 4.14 3.86 12.64; Ir63 -0.01 1.55 12.62; Ir64 -1.38 3.93 12.56; Ir65 2.62 4.63 14.46; F66 3.35 3.64 15.90; F67 2.01 5.74 15.88; F68 -0.02 1.54 14.56", "saddle 2": "Ir49 -0.02 6.31 12.66; Ir52 1.37 3.90 12.66; Ir53 2.73 6.30 12.66; Ir56 4.10 3.91 12.57; Ir63 0.00 1.57 12.61; Ir64 -1.39 3.93 12.57; Ir65 1.36 5.32 14.56; F66 2.62 5.40 15.96; F67 0.08 5.52 15.94; F68 0.01 1.57 14.55", "saddle 3": "Ir49 0.01 6.36 12.62; Ir52 1.43 3.89 12.66; Ir53 2.74 6.27 12.56; Ir56 4.08 3.91 12.56; Ir63 0.00 1.51 12.62; Ir64 -1.42 3.88 12.67; Ir65 0.03 4.65 14.47; F66 0.34 6.06 15.72; F67 -0.30 3.71 16.07; F68 0.04 1.34 14.55", "saddle 4": "Ir49 0.00 6.29 12.62; Ir52 1.42 3.91 12.65; Ir53 2.74 6.27 12.56; Ir56 4.07 3.91 12.56; Ir63 0.00 1.54 12.62; Ir64 -1.42 3.90 12.64; Ir65 0.00 4.48 14.56; F66 -0.02 6.14 15.50; F67 0.01 3.79 16.30; F68 -0.01 1.70 14.57", "the path's end": "Ir49 0.00 6.30 12.60; Ir52 1.42 3.88 12.65; Ir53 2.73 6.26 12.56; Ir56 4.06 3.91 12.56; Ir63 0.00 1.52 12.60; Ir64 -1.41 3.88 12.65; Ir65 0.00 3.94 14.66; F66 0.00 5.94 14.72; F67 0.00 3.87 16.54; F68 0.00 1.93 14.71"}, "notes_on_the_results": {"doubts": ["The relaxation of the leaving gas ran out of steps, with a largest force of 0.08 eV/Å.", "The single point of saddle 1 has a force of 0.36 eV/Å, where the run that made its structure had 0.01. That run had no spin, and the single point has moments.", "The single point of saddle 2, whose energy is the one used, lies 0.06 eV below the run that made its structure, so the two are probably in different electronic states."]}, "run_times": ["search for an adatom's site with the learned potential PET-MAD and D3(BJ), 2 runs (68 atoms): 511 to 787 s each on 16 vCPUs (AMD EPYC, Intel Xeon).", "r²SCAN+rVV10 relaxation, with the learned potential PET-MAD choosing the steps, 8 runs (64 to 68 atoms): 127 to 392 s each on 16 vCPUs (AMD EPYC, AMD EPYC 9755, Intel Xeon).", "r²SCAN+rVV10 single point, with a search for lower electronic states, 19 runs (64 to 68 atoms): 584 to 2,396 s each on 16 vCPUs (AMD EPYC, AMD EPYC 9755, Intel Xeon, Intel Xeon 6975P-C, Intel Xeon Platinum 8488C).", "r²SCAN+rVV10 relaxations of a molecule in the DFT code, from several shapes and spins (4 atoms): 1,456 s on 8 vCPUs (AMD EPYC).", "search for the step's paths with the learned potential PET-MAD and D3(BJ) (68 atoms): 1,011 s on 16 vCPUs (Intel Xeon).", "starts for a second search with the learned potential PET-MAD and D3(BJ) (68 atoms): 289 s on 8 vCPUs (Intel Xeon).", "searches for saddles and their ends with a learned potential, and not DFT, 6 runs (68 atoms): 43 to 135 s each on one shared H100.", "single points on a second search's paths with the learned potential PET-MAD and D3(BJ) (68 atoms): 47 s on 4 vCPUs (Intel Xeon).", "r²SCAN+rVV10 search for saddles and their ends in the DFT code, with the learned potential PET-MAD choosing the steps, 2 runs (68 atoms): 3,198 to 9,473 s each on 16 vCPUs (AMD EPYC 9755, Intel Xeon).", "r²SCAN+rVV10 relaxation of a molecule in the DFT code, with the learned potential PET-MAD choosing the steps, 3 runs (4 atoms): 130 to 179 s each on 8 vCPUs (AMD EPYC, Intel Xeon).", "r²SCAN+rVV10 single point of a molecule in the DFT code, with a search for lower electronic states, 2 runs (4 atoms): 26 to 85 s each on 8 vCPUs (AMD EPYC).", "rev-vdW-DF2 single point of a molecule in the DFT code, with a search for lower electronic states (4 atoms): 33 s on 8 vCPUs (AMD EPYC).", "RPBE single point of a molecule in the DFT code, with a search for lower electronic states (4 atoms): 19 s on 8 vCPUs (AMD EPYC).", "rev-vdW-DF2 single point, with a search for lower electronic states, 2 runs (68 atoms): 253 to 556 s each on 16 vCPUs (AMD EPYC, Intel Xeon).", "RPBE single point, with a search for lower electronic states, 2 runs (68 atoms): 248 to 250 s each on 16 vCPUs (AMD EPYC).", "rev-vdW-DF2 single points on 3 structures in the DFT code, with a search for lower electronic states (68 atoms): 1,631 s on 16 vCPUs (Intel Xeon).", "RPBE single points on 3 structures in the DFT code, with a search for lower electronic states (68 atoms): 1,179 s on 16 vCPUs (AMD EPYC).", "r²SCAN+rVV10 force constants by finite differences in the DFT code, 7 runs (64 to 68 atoms): 674 to 5,087 s each on 16 vCPUs (AMD EPYC, AMD EPYC 9755, Intel Xeon).", "r²SCAN+rVV10 force constants by finite differences in the DFT code (4 atoms): 244 s on 8 vCPUs (AMD EPYC).", "relaxations with a learned potential, and not DFT (68 atoms): 1 s on one shared H100.", "r²SCAN+rVV10 rough relaxation of a proposed saddle across its mode in the DFT code, with the learned potential PET-MAD choosing the steps, 6 runs (68 atoms): 167 to 199 s each on 16 vCPUs (AMD EPYC 9755, Intel Xeon 6975P-C).", "r²SCAN+rVV10 rough relaxation of a proposed minimum in the DFT code, with the learned potential PET-MAD choosing the steps, 3 runs (68 atoms): 178 to 375 s each on 16 vCPUs (AMD EPYC 9755).", "rev-vdW-DF2 single points on 6 structures in the DFT code, with a search for lower electronic states (68 atoms): 2,870 s on 16 vCPUs (Intel Xeon 6975P-C).", "RPBE single points on 6 structures in the DFT code, with a search for lower electronic states (68 atoms): 2,858 s on 16 vCPUs (AMD EPYC 9755)."]}